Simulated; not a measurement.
{"material": "amorphous Mo₇₂Ti₁₆Si₁₂", "nominal_atomic_percent": {"Mo": 72.0, "Si": 12.0, "Ti": 16.0}, "how_its_cells_were_made": "The learned potential PET-MAD-S 1.6 cooled 6 melts of about 100 atoms (starting temperature 2500 K) at 27 to 84 K/ps, with its pressure corrected to DFT's, to 45% of their starting temperature, and then to 300 K in a few ps. VASP, in r²SCAN at one k-point, without spin, then relaxed each glass's atoms and volume at 0 K. So fast a quench leaves more disorder than a real glass has, and the composition may really crystallise or unmix.", "cell": "Number 5 of 6. One cell's values scatter about the glass's.", "atoms_in_the_cell": {"Mo": 72, "Si": 12, "Ti": 16}, "structure": {"method": "A learned potential's quench, relaxed in r²SCAN by VASP.", "cubic_cell_side_angstrom": 11.63, "positions_angstrom": {"Mo": [[0.47, 4.02, 7.66], [1.2, 1.87, 9.34], [0.98, 6.38, 0.7], [3.73, 1.3, 9.38], [8.18, 7.31, 9.11], [11.35, 1.71, 3.0], [0.5, 4.68, 10.19], [0.21, 9.39, 5.21], [2.29, 1.92, 2.04], [9.94, 8.76, 7.02], [11.58, 6.35, 5.99], [6.35, 6.97, 2.59], [11.13, 11.36, 10.73], [2.56, 4.58, 5.84], [2.29, 7.31, 5.31], [3.43, 10.5, 1.71], [6.11, 7.91, 7.31], [7.73, 2.69, 9.05], [10.38, 2.23, 9.48], [8.51, 9.89, 10.96], [6.13, 1.75, 4.79], [7.55, 5.12, 10.5], [7.58, 8.53, 4.75], [1.96, 1.75, 6.89], [0.23, 4.1, 1.89], [4.76, 1.25, 0.51], [9.47, 4.63, 8.55], [5.9, 10.32, 5.52], [6.47, 0.47, 9.83], [4.29, 5.48, 3.8], [9.17, 2.81, 1.93], [0.6, 11.17, 1.55], [4.72, 0.27, 3.27], [8.33, 5.62, 1.61], [6.41, 10.88, 0.88], [8.53, 1.25, 11.32], [8.99, 11.62, 8.81], [10.48, 10.64, 3.49], [1.04, 8.58, 7.66], [10.01, 7.77, 4.32], [5.31, 5.34, 0.89], [6.22, 9.13, 10.03], [5.42, 6.42, 9.76], [6.5, 4.98, 7.89], [3.4, 2.43, 4.73], [4.05, 0.28, 6.24], [1.96, 6.18, 8.15], [7.23, 0.8, 6.86], [2.6, 3.3, 11.47], [10.95, 9.0, 0.74], [1.07, 8.72, 2.82], [9.83, 4.68, 3.63], [10.55, 9.15, 9.54], [4.94, 8.35, 0.44], [9.22, 10.97, 5.84], [3.22, 9.77, 4.36], [3.15, 6.18, 11.08], [7.59, 11.02, 3.64], [5.21, 2.46, 7.51], [4.67, 3.03, 2.47], [9.91, 6.84, 11.14], [5.09, 10.66, 8.2], [7.64, 9.74, 7.85], [9.34, 11.57, 1.57], [8.78, 6.52, 6.69], [0.99, 7.63, 10.14], [6.87, 3.17, 0.4], [3.68, 8.35, 9.31], [2.22, 0.43, 11.36], [1.1, 5.95, 3.54], [2.21, 10.61, 8.96], [5.12, 3.51, 10.28]], "Si": [[5.29, 4.07, 5.53], [7.27, 7.35, 11.62], [3.7, 8.9, 6.83], [5.62, 9.42, 2.86], [6.92, 1.45, 2.28], [4.27, 10.63, 10.79], [2.81, 4.81, 1.87], [11.36, 0.69, 5.37], [10.09, 4.32, 6.09], [10.58, 6.77, 2.11], [1.88, 10.77, 6.42], [10.91, 6.69, 8.53]], "Ti": [[6.92, 6.03, 5.05], [0.54, 3.32, 4.89], [6.96, 3.99, 3.24], [4.86, 7.84, 4.78], [8.42, 8.83, 1.86], [3.16, 4.03, 8.77], [10.04, 2.02, 7.08], [9.66, 4.08, 11.41], [4.33, 6.13, 6.91], [11.37, 11.23, 7.76], [2.11, 9.14, 0.09], [8.98, 1.73, 4.3], [3.37, 7.46, 2.26], [7.72, 3.52, 6.23], [11.46, 2.02, 0.24], [1.81, 0.19, 3.98]]}}, "density": {"method": "The volume that VASP's r²SCAN gave after the learned potential's quench.", "known_error": "Against 31 measured amorphous metals it was 3% high on average, and its root-mean-square error in a change was 9%.", "g_per_cm3": 8.46}, "resistivity": {"method": "Calculated by the Kubo–Greenwood formula, in r²SCAN without spin, by our plane-wave PAW DFT code, at 500 eV on a shifted 3×3×3 mesh. The formula's delta function is broadened to a half-width of 0.1 eV at 1/e of its height. The conductivity is averaged over the axes. The structure is VASP's relaxed one, with no thermal motion, so the temperature enters only by the Fermi function. Spin–orbit coupling, localisation beyond the cell, and a real sample's impurities, voids and surfaces are left out.", "known_error": "It narrowly missed our bar on 93 measured amorphous metals with under 40% of Mn, Fe and Co. It was about 10% low on average, and the root-mean-square error of the logarithm was 26% (32% among films), against 53% for one constant. By a split made afterwards, the 71 that are based on transition metals give 21% against 28%, with 83% of clearly different pairs in the right order, where our bar is 85%. All ten that measure over 300 µΩ cm came out at 0.4 to 0.7 of that. Only one of the 93 held nitrogen, and none was a boride or phosphide of an early transition metal.", "cautions": ["Some of these results are doubtful; see the notes after them."], "at_300_k_microohm_cm": 132.0, "at_other_broadenings_microohm_cm": {"0.05 eV": 134.0, "0.2 eV": 125.0, "0.4 eV": 121.0}, "notes_on_the_results": {"cautions": ["In this cell, the program found no broadening at which the conductivity is level at 300 K.", "Among the checked alloys that were calculated at 100 to 200 µΩ cm, one constant did as well as this method (22%), so a small difference from another such alloy may not be real."]}}, "density_of_states": {"method": "Our sums over the same levels, in r²SCAN without spin, by our plane-wave PAW DFT code, each broadened by exp(−x²/s²) with s = 0.15 eV, and counting both spins.", "known_error": "It wasn't checked against measurements. A measured Sommerfeld coefficient is larger than the bare one, by the electrons' coupling to vibrations and spins.", "at_the_fermi_level_per_ev_and_atom": 0.81}, "run_times": ["r²SCAN ground state and Kubo–Greenwood sums in our DFT code (100 atoms): 266 s on 16 vCPUs (AMD EPYC)."]}